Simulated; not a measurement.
{"material": "amorphous Hf₀.₈Sm₀.₂O₁.₉ on GaN", "family": "amorphous insulators on GaN and silicon carbide", "design": {"channel": "GaN", "host": "Hf", "guest": "Sm", "share": 0.2, "nitrogen": 0}, "what": "one periodic stack of amorphous Hf₀.₈Sm₀.₂O₁.₉ and GaN(0001), with two interfaces", "formula": "Ga120Hf32Sm8H18N120O85", "method": "Quenched from the melt with the learned potential PET-MAD, and partly relaxed in r²SCAN (our DFT code) with the channel's inner planes held. The barriers use this stack's line-up, HSE06 edges for the channel, and dielectric-dependent PBE0 edges for the vibrating glass. The channel is two mirrored halves, whose backs are capped with hydrogen and face each other across a gap.", "check_against_measurements": {"summary": "Barriers for holes were compared with 18 photoemission values from three groups, mostly of simple oxides on GaN. A change of insulator within one group's values was 0.63 eV off, against 1.03 eV for predicting no change, but among the metal oxides alone it was hardly better than predicting no change. Barriers for electrons failed the same check (1.6 eV off, no better than no change), and oxynitrides, the interface's own dipole and the other properties are unchecked.", "properties": {"barrier for holes": {"bar": "missed, with an error in a change of 0.63 eV, where 0.5 was allowed and predicting no change gives 1.03", "least_change_taken_as_resolved": "0.65 eV"}}, "failed": {"barrier for electrons": "an error in a change of 1.63 eV, against a bar of 0.50 and 1.60 for predicting no change"}}, "known_limit": "Against 12 measured cases on GaN and SiC, ten of this method's conduction edges were within about 0.8 eV, as often high as low. MgO's was about 3 eV too low, and that of an oxide of Al and Ti 1.5 eV too high. So a change in the barrier for electrons between insulators was no better than predicting none. Where our DFT code holds a lanthanide's 4f shell in the core, it uses pslibrary's PAW files with an added f projector. That projector was set by agreement with VASP, so a repeat in VASP isn't wholly independent.", "caveats": ["The learned potential treated Sm as Y. DFT has Sm with its 4f shell in the core, so the edges leave out any 4f levels.", "By our own rule, a cell is partly crystallised if its cations' strongest Bragg peak is over half a perfect crystal's. Glassy ones have 0.15 to 0.4 of it, and some lie between.", "The hybrid's gaps of these glasses can miss those of real films by about 2 eV either way. Silica's is 9.9 eV against a measured 8.9 (Afanas'ev and Stesmans, 2000), and MgO's barriers on GaN are 2.3 eV for holes and 0.1 for electrons, against a measured 1.2 and 2.8 (Supardan and colleagues, 2019)."], "against_photoemission": "This very pair wasn't compared. In the check's HfO₂ on GaN, the barrier for holes is 0.31 eV above the median of 2 series of measurements (whose values span 1.3 eV). This design may miss by another amount.", "quench_ps": 13.8, "partly_crystallised": false, "strongest_bragg_peak_of_the_cations": 0.464, "barriers_ev": {"electrons": 1.668, "holes": 1.373}, "r2scan_gap_at_one_k_point_ev": 2.384, "largest_force_left_ev_angstrom": 0.097, "structure_from_learned_potential": {"lattice_angstrom": [[9.567, 5.524, 0.0], [-9.567, 5.524, 0.0], [0.0, 0.0, 46.984]], "sites_fractional": [["Ga", 0.0043, 0.5033, 0.5969], ["Ga", 0.1656, 0.8344, 0.5979], ["Ga", 0.998, 0.9971, 0.5972], ["Ga", 0.168, 0.338, 0.5969], ["Ga", 0.3422, 0.6708, 0.5967], ["Ga", 0.3363, 0.1657, 0.5963], ["Ga", 0.5017, 0.5002, 0.5964], ["Ga", 0.6677, 0.8314, 0.5968], ["Ga", 0.4965, 0.9972, 0.5985], ["Ga", 0.6699, 0.3335, 0.5961], ["Ga", 0.832, 0.6662, 0.5974], ["Ga", 0.8322, 0.1671, 0.5978], ["N", 0.1725, 0.6703, 0.5844], ["N", 0.3317, 0.9986, 0.5832], ["N", 0.1666, 0.168, 0.5848], ["N", 0.3347, 0.5005, 0.5831], ["N", 0.5039, 0.8362, 0.5833], ["N", 0.5016, 0.3333, 0.5832], ["N", 0.6671, 0.6657, 0.5828], ["N", 0.834, 0.0009, 0.584], ["N", 0.664, 0.1628, 0.5838], ["N", 0.8374, 0.5023, 0.5835], ["N", 0.9998, 0.8333, 0.5834], ["N", 1.0, 0.3336, 0.5837], ["Ga", 0.1676, 0.6675, 0.5423], ["Ga", 0.3332, 0.9995, 0.542], ["Ga", 0.1665, 0.1667, 0.5424], ["Ga", 0.3336, 0.5001, 0.5417], ["Ga", 0.5007, 0.8341, 0.542], ["Ga", 0.5002, 0.3334, 0.5418], ["Ga", 0.667, 0.6667, 0.5417], ["Ga", 0.8334, 0.0002, 0.5422], ["Ga", 0.6659, 0.1654, 0.5422], ["Ga", 0.8341, 0.5007, 0.542], ["Ga", 0.0001, 0.8333, 0.542], ["Ga", 0.9997, 0.3331, 0.542], ["N", 0.0, 0.5, 0.5283], ["N", 0.1667, 0.8333, 0.5283], ["N", 0.0, 0.0, 0.5283], ["N", 0.1667, 0.3333, 0.5283], ["N", 0.3333, 0.6667, 0.5283], ["N", 0.3333, 0.1667, 0.5283], ["N", 0.5, 0.5, 0.5283], ["N", 0.6667, 0.8333, 0.5283], ["N", 0.5, 0.0, 0.5283], ["N", 0.6667, 0.3333, 0.5283], ["N", 0.8333, 0.6667, 0.5283], ["N", 0.8333, 0.1667, 0.5283], ["Ga", 0.0, 0.5, 0.4866], ["Ga", 0.1667, 0.8333, 0.4866], ["Ga", 0.0, 0.0, 0.4866], ["Ga", 0.1667, 0.3333, 0.4866], ["Ga", 0.3333, 0.6667, 0.4866], ["Ga", 0.3333, 0.1667, 0.4866], ["Ga", 0.5, 0.5, 0.4866], ["Ga", 0.6667, 0.8333, 0.4866], ["Ga", 0.5, 0.0, 0.4866], ["Ga", 0.6667, 0.3333, 0.4866], ["Ga", 0.8333, 0.6667, 0.4866], ["Ga", 0.8333, 0.1667, 0.4866], ["N", 0.1667, 0.6667, 0.473], ["N", 0.3333, 1.0, 0.473], ["N", 0.1667, 0.1667, 0.473], ["N", 0.3333, 0.5, 0.473], ["N", 0.5, 0.8333, 0.473], ["N", 0.5, 0.3333, 0.473], ["N", 0.6667, 0.6667, 0.473], ["N", 0.8333, 1.0, 0.473], ["N", 0.6667, 0.1667, 0.473], ["N", 0.8333, 0.5, 0.473], ["N", 0.0, 0.8333, 0.473], ["N", 1.0, 0.3333, 0.473], ["Ga", 0.1667, 0.6667, 0.4313], ["Ga", 0.3333, 1.0, 0.4313], ["Ga", 0.1667, 0.1667, 0.4313], ["Ga", 0.3333, 0.5, 0.4313], ["Ga", 0.5, 0.8333, 0.4313], ["Ga", 0.5, 0.3333, 0.4313], ["Ga", 0.6667, 0.6667, 0.4313], ["Ga", 0.8333, 1.0, 0.4313], ["Ga", 0.6667, 0.1667, 0.4313], ["Ga", 0.8333, 0.5, 0.4313], ["Ga", 0.0, 0.8333, 0.4313], ["Ga", 1.0, 0.3333, 0.4313], ["N", 0.0, 0.5, 0.4177], ["N", 0.1667, 0.8333, 0.4177], ["N", 0.0, 0.0, 0.4177], ["N", 0.1667, 0.3333, 0.4177], ["N", 0.3333, 0.6667, 0.4177], ["N", 0.3333, 0.1667, 0.4177], ["N", 0.5, 0.5, 0.4177], ["N", 0.6667, 0.8333, 0.4177], ["N", 0.5, 0.0, 0.4177], ["N", 0.6667, 0.3333, 0.4177], ["N", 0.8333, 0.6667, 0.4177], ["N", 0.8333, 0.1667, 0.4177], ["Ga", 0.0, 0.5, 0.3761], ["Ga", 0.1667, 0.8333, 0.3761], ["Ga", 0.0, 0.0, 0.3761], ["Ga", 0.1667, 0.3333, 0.3761], ["Ga", 0.3333, 0.6667, 0.3761], ["Ga", 0.3333, 0.1667, 0.3761], ["Ga", 0.5, 0.5, 0.3761], ["Ga", 0.6667, 0.8333, 0.3761], ["Ga", 0.5, 0.0, 0.3761], ["Ga", 0.6667, 0.3333, 0.3761], ["Ga", 0.8333, 0.6667, 0.3761], ["Ga", 0.8333, 0.1667, 0.3761], ["N", 0.1667, 0.6667, 0.3624], ["N", 0.3333, 1.0, 0.3624], ["N", 0.1667, 0.1667, 0.3624], ["N", 0.3333, 0.5, 0.3624], ["N", 0.5, 0.8333, 0.3624], ["N", 0.5, 0.3333, 0.3624], ["N", 0.6667, 0.6667, 0.3624], ["N", 0.8333, 1.0, 0.3624], ["N", 0.6667, 0.1667, 0.3624], ["N", 0.8333, 0.5, 0.3624], ["N", 0.0, 0.8333, 0.3624], ["N", 1.0, 0.3333, 0.3624], ["H", 0.3333, 1.0, 0.3407], ["H", 0.1667, 0.1667, 0.3407], ["H", 0.3333, 0.5, 0.3407], ["H", 0.5, 0.8333, 0.3407], ["H", 0.6667, 0.6667, 0.3407], ["H", 0.6667, 0.1667, 0.3407], ["H", 0.8333, 0.5, 0.3407], ["H", 0.0, 0.8333, 0.3407], ["H", 1.0, 0.3333, 0.3407], ["Ga", 0.9962, 0.4933, 0.0004], ["Ga", 0.1616, 0.8276, 0.9993], ["Ga", 0.9996, 0.9995, 0.0012], ["Ga", 0.1602, 0.3275, 0.0015], ["Ga", 0.3303, 0.6618, 0.0012], ["Ga", 0.3272, 0.1608, 0.9991], ["Ga", 0.4933, 0.4952, 0.0003], ["Ga", 0.669, 0.8335, 0.0017], ["Ga", 0.4967, 0.9919, 0.9985], ["Ga", 0.6683, 0.3355, 0.9976], ["Ga", 0.8269, 0.6626, 0.9987], ["Ga", 0.8306, 0.1659, 0.0015], ["N", 0.1629, 0.662, 0.0136], ["N", 0.3311, 0.9949, 0.0125], ["N", 0.1661, 0.163, 0.0148], ["N", 0.3288, 0.4957, 0.0143], ["N", 0.4989, 0.8302, 0.0139], ["N", 0.4985, 0.3285, 0.0123], ["N", 0.6608, 0.6628, 0.0138], ["N", 0.8332, 0.0005, 0.0147], ["N", 0.6603, 0.1644, 0.0123], ["N", 0.8311, 0.4979, 0.0131], ["N", 0.9946, 0.8284, 0.0131], ["N", 0.9958, 0.3297, 0.0151], ["Ga", 0.166, 0.6662, 0.0551], ["Ga", 0.3333, 0.9994, 0.0545], ["Ga", 0.1671, 0.1661, 0.0556], ["Ga", 0.3331, 0.4996, 0.0555], ["Ga", 0.4999, 0.8334, 0.0554], ["Ga", 0.5001, 0.3323, 0.0545], ["Ga", 0.6661, 0.666, 0.0552], ["Ga", 0.8338, 0.0004, 0.0558], ["Ga", 0.6653, 0.1667, 0.0546], ["Ga", 0.8328, 0.4996, 0.0548], ["Ga", 0.9992, 0.8323, 0.0548], ["Ga", 0.9997, 0.3332, 0.0559], ["N", 0.0, 0.5, 0.0689], ["N", 0.1667, 0.8333, 0.0689], ["N", 0.0, 0.0, 0.0689], ["N", 0.1667, 0.3333, 0.0689], ["N", 0.3333, 0.6667, 0.0689], ["N", 0.3333, 0.1667, 0.0689], ["N", 0.5, 0.5, 0.0689], ["N", 0.6667, 0.8333, 0.0689], ["N", 0.5, 0.0, 0.0689], ["N", 0.6667, 0.3333, 0.0689], ["N", 0.8333, 0.6667, 0.0689], ["N", 0.8333, 0.1667, 0.0689], ["Ga", 0.0, 0.5, 0.1106], ["Ga", 0.1667, 0.8333, 0.1106], ["Ga", 0.0, 0.0, 0.1106], ["Ga", 0.1667, 0.3333, 0.1106], ["Ga", 0.3333, 0.6667, 0.1106], ["Ga", 0.3333, 0.1667, 0.1106], ["Ga", 0.5, 0.5, 0.1106], ["Ga", 0.6667, 0.8333, 0.1106], ["Ga", 0.5, 0.0, 0.1106], ["Ga", 0.6667, 0.3333, 0.1106], ["Ga", 0.8333, 0.6667, 0.1106], ["Ga", 0.8333, 0.1667, 0.1106], ["N", 0.1667, 0.6667, 0.1242], ["N", 0.3333, 1.0, 0.1242], ["N", 0.1667, 0.1667, 0.1242], ["N", 0.3333, 0.5, 0.1242], ["N", 0.5, 0.8333, 0.1242], ["N", 0.5, 0.3333, 0.1242], ["N", 0.6667, 0.6667, 0.1242], ["N", 0.8333, 1.0, 0.1242], ["N", 0.6667, 0.1667, 0.1242], ["N", 0.8333, 0.5, 0.1242], ["N", 0.0, 0.8333, 0.1242], ["N", 1.0, 0.3333, 0.1242], ["Ga", 0.1667, 0.6667, 0.1658], ["Ga", 0.3333, 1.0, 0.1658], ["Ga", 0.1667, 0.1667, 0.1658], ["Ga", 0.3333, 0.5, 0.1658], ["Ga", 0.5, 0.8333, 0.1658], ["Ga", 0.5, 0.3333, 0.1658], ["Ga", 0.6667, 0.6667, 0.1658], ["Ga", 0.8333, 1.0, 0.1658], ["Ga", 0.6667, 0.1667, 0.1658], ["Ga", 0.8333, 0.5, 0.1658], ["Ga", 0.0, 0.8333, 0.1658], ["Ga", 1.0, 0.3333, 0.1658], ["N", 0.0, 0.5, 0.1795], ["N", 0.1667, 0.8333, 0.1795], ["N", 0.0, 0.0, 0.1795], ["N", 0.1667, 0.3333, 0.1795], ["N", 0.3333, 0.6667, 0.1795], ["N", 0.3333, 0.1667, 0.1795], ["N", 0.5, 0.5, 0.1795], ["N", 0.6667, 0.8333, 0.1795], ["N", 0.5, 0.0, 0.1795], ["N", 0.6667, 0.3333, 0.1795], ["N", 0.8333, 0.6667, 0.1795], ["N", 0.8333, 0.1667, 0.1795], ["Ga", 0.0, 0.5, 0.2211], ["Ga", 0.1667, 0.8333, 0.2211], ["Ga", 0.0, 0.0, 0.2211], ["Ga", 0.1667, 0.3333, 0.2211], ["Ga", 0.3333, 0.6667, 0.2211], ["Ga", 0.3333, 0.1667, 0.2211], ["Ga", 0.5, 0.5, 0.2211], ["Ga", 0.6667, 0.8333, 0.2211], ["Ga", 0.5, 0.0, 0.2211], ["Ga", 0.6667, 0.3333, 0.2211], ["Ga", 0.8333, 0.6667, 0.2211], ["Ga", 0.8333, 0.1667, 0.2211], ["N", 0.1667, 0.6667, 0.2347], ["N", 0.3333, 1.0, 0.2347], ["N", 0.1667, 0.1667, 0.2347], ["N", 0.3333, 0.5, 0.2347], ["N", 0.5, 0.8333, 0.2347], ["N", 0.5, 0.3333, 0.2347], ["N", 0.6667, 0.6667, 0.2347], ["N", 0.8333, 1.0, 0.2347], ["N", 0.6667, 0.1667, 0.2347], ["N", 0.8333, 0.5, 0.2347], ["N", 0.0, 0.8333, 0.2347], ["N", 1.0, 0.3333, 0.2347], ["H", 0.3333, 1.0, 0.2564], ["H", 0.1667, 0.1667, 0.2564], ["H", 0.3333, 0.5, 0.2564], ["H", 0.5, 0.8333, 0.2564], ["H", 0.6667, 0.6667, 0.2564], ["H", 0.6667, 0.1667, 0.2564], ["H", 0.8333, 0.5, 0.2564], ["H", 0.0, 0.8333, 0.2564], ["H", 1.0, 0.3333, 0.2564], ["Hf", 0.2882, 0.322, 0.9369], ["Hf", 0.732, 0.7812, 0.8885], ["O", 0.5688, 0.8811, 0.7457], ["O", 0.7864, 0.1756, 0.7003], ["O", 0.3931, 0.7448, 0.7987], ["O", 0.3207, 0.268, 0.6863], ["O", 0.7434, 0.3156, 0.7984], ["O", 0.9488, 0.6233, 0.7456], ["O", 0.673, 0.93, 0.9097], ["O", 0.7569, 0.6095, 0.8996], ["Hf", 0.2971, 0.8589, 0.8746], ["Hf", 0.5054, 0.8036, 0.939], ["O", 0.6821, 0.3554, 0.6932], ["O", 0.8426, 0.746, 0.854], ["O", 0.2268, 0.7283, 0.6823], ["O", 0.4641, 0.076, 0.693], ["O", 0.4696, 0.327, 0.9144], ["O", 0.338, 0.6716, 0.9618], ["O", 0.8925, 0.8761, 0.6923], ["Hf", 0.3178, 0.9326, 0.6661], ["O", 0.0435, 0.4376, 0.6919], ["Hf", 0.6426, 0.5165, 0.8426], ["O", 0.9927, 0.0034, 0.962], ["O", 0.1522, 0.2468, 0.7333], ["O", 0.3752, 0.2129, 0.7928], ["O", 0.5933, 0.5444, 0.6903], ["Hf", 0.9166, 0.4453, 0.7721], ["O", 0.6659, 0.8221, 0.636], ["O", 0.6825, 0.7937, 0.8069], ["Sm", 0.4949, 0.1517, 0.9355], ["Hf", 0.8522, 0.323, 0.9323], ["O", 0.8369, 0.6815, 0.6361], ["O", 0.6805, 0.3383, 0.6348], ["O", 0.1714, 0.1634, 0.8441], ["O", 0.6827, 0.8615, 0.9622], ["O", 0.1184, 0.704, 0.8533], ["Hf", 0.7946, 0.1662, 0.8017], ["O", 0.776, 0.632, 0.9614], ["O", 0.3519, 0.7461, 0.906], ["O", 0.554, 0.6491, 0.8583], ["Hf", 0.852, 0.023, 0.9383], ["O", 0.2747, 0.9178, 0.793], ["O", 0.4488, 0.9631, 0.6362], ["O", 0.0288, 0.6177, 0.7961], ["O", 0.7417, 0.3803, 0.7455], ["Sm", 0.1867, 0.6023, 0.8214], ["O", 0.9332, 0.6337, 0.6922], ["O", 0.3112, 0.1477, 0.9593], ["Hf", 0.3708, 0.5862, 0.8812], ["O", 0.2362, 0.7713, 0.7459], ["O", 0.0301, 0.3738, 0.8073], ["O", 0.6287, 0.8302, 0.6898], ["Hf", 0.1968, 0.5323, 0.6596], ["O", 0.955, 0.4956, 0.9061], ["O", 0.1894, 0.164, 0.9071], ["O", 0.2112, 0.4513, 0.8535], ["O", 0.9037, 0.9071, 0.9108], ["Sm", 0.8424, 0.3468, 0.662], ["Hf", 0.4324, 0.8998, 0.7692], ["Hf", 0.0564, 0.2659, 0.8387], ["O", 0.2693, 0.4558, 0.9117], ["O", 0.5562, 0.6585, 0.9156], ["Hf", 0.0904, 0.7961, 0.7718], ["O", 0.3592, 0.725, 0.853], ["O", 0.9891, 0.4717, 0.9613], ["O", 0.8541, 0.2107, 0.8485], ["Hf", 0.7338, 0.5386, 0.7204], ["O", 0.1469, 0.8369, 0.6375], ["O", 0.51, 0.5038, 0.6357], ["Sm", 0.8106, 0.0016, 0.6639], ["O", 0.1604, 0.9852, 0.6818], ["O", 0.1791, 0.3492, 0.638], ["O", 0.6794, 0.3437, 0.9559], ["O", 0.5233, 0.1135, 0.7567], ["O", 0.8626, 0.2278, 0.7615], ["O", 0.4962, 0.9709, 0.958], ["Hf", 0.33, 0.1875, 0.8773], ["Hf", 0.6334, 0.5162, 0.9343], ["O", 0.5309, 0.9725, 0.8622], ["Hf", 0.624, 0.1834, 0.7183], ["Hf", 0.0926, 0.6243, 0.7161], ["Hf", 0.7143, 0.853, 0.7279], ["O", 0.0266, 0.5016, 0.6363], ["O", 0.7531, 0.9298, 0.8567], ["Hf", 0.9754, 0.7948, 0.6636], ["O", 0.3449, 0.0332, 0.9021], ["O", 0.1498, 0.308, 0.9635], ["Hf", 0.5673, 0.3177, 0.7772], ["O", 0.3489, 0.5524, 0.6875], ["O", 0.0253, 0.164, 0.6847], ["Sm", 0.1464, 0.6462, 0.9353], ["O", 0.6766, 0.2097, 0.9065], ["O", 0.8978, 0.1859, 0.9101], ["O", 0.7936, 0.4797, 0.8526], ["O", 0.3349, 0.1672, 0.6361], ["Hf", 0.8626, 0.8904, 0.8235], ["O", 0.9333, 0.0926, 0.8114], ["O", 0.3011, 0.021, 0.8501], ["O", 0.4725, 0.3531, 0.8568], ["Hf", 0.5317, 0.6597, 0.6625], ["Hf", 0.0655, 0.0369, 0.7156], ["Sm", 0.5236, 0.3431, 0.6614], ["Hf", 0.7205, 0.0915, 0.8799], ["Hf", 0.9358, 0.6231, 0.8769], ["O", 0.5308, 0.4015, 0.7418], ["Hf", 0.5462, 0.8322, 0.83], ["O", 0.1144, 0.7854, 0.9025], ["O", 0.3654, 0.6578, 0.6362], ["O", 0.6036, 0.0007, 0.8031], ["Sm", 0.3644, 0.4115, 0.7189], ["O", 0.8912, 0.0353, 0.7331], ["O", 0.6261, 0.4828, 0.8023], ["Hf", 0.1728, 0.1764, 0.6558], ["O", 0.8257, 0.1687, 0.962], ["O", 0.0643, 0.4621, 0.7436], ["O", 0.147, 0.8128, 0.9604], ["O", 0.4676, 0.4668, 0.9611], ["Hf", 0.9782, 0.2581, 0.7243], ["O", 0.9979, 0.0002, 0.6377], ["O", 0.0324, 0.8993, 0.8032], ["O", 0.8292, 0.1716, 0.6372], ["Hf", 0.2326, 0.0579, 0.8138], ["O", 0.729, 0.6932, 0.7405], ["O", 0.0958, 0.9356, 0.7451], ["Sm", 0.1191, 0.9549, 0.9305]]}, "structure_after_r2scan": {"lattice_angstrom": [[9.567, 5.524, 0.0], [-9.567, 5.524, 0.0], [0.0, 0.0, 46.984]], "sites_fractional": [["Ga", 0.0067, 0.5056, 0.5964], ["Ga", 0.1663, 0.8357, 0.5977], ["Ga", 0.9985, 0.9983, 0.5976], ["Ga", 0.1688, 0.3394, 0.597], ["Ga", 0.3429, 0.6721, 0.5965], ["Ga", 0.3357, 0.1658, 0.5966], ["Ga", 0.5021, 0.5012, 0.5964], ["Ga", 0.6681, 0.8323, 0.5968], ["Ga", 0.4976, 0.9989, 0.5983], ["Ga", 0.6702, 0.3344, 0.5956], ["Ga", 0.833, 0.6673, 0.5975], ["Ga", 0.833, 0.1687, 0.5971], ["N", 0.1742, 0.6727, 0.584], ["N", 0.3324, 0.9997, 0.5832], ["N", 0.167, 0.1691, 0.5848], ["N", 0.3354, 0.5016, 0.583], ["N", 0.505, 0.8377, 0.5832], ["N", 0.501, 0.3335, 0.5833], ["N", 0.668, 0.6666, 0.5828], ["N", 0.8347, 0.0016, 0.5839], ["N", 0.6645, 0.1639, 0.5834], ["N", 0.8387, 0.5038, 0.5834], ["N", 0.0004, 0.8346, 0.5834], ["N", 0.0015, 0.3355, 0.5834], ["Ga", 0.168, 0.6681, 0.5422], ["Ga", 0.3333, 0.9997, 0.542], ["Ga", 0.1665, 0.1669, 0.5425], ["Ga", 0.3336, 0.5002, 0.5417], ["Ga", 0.5009, 0.8345, 0.542], ["Ga", 0.5, 0.3334, 0.5419], ["Ga", 0.6672, 0.6668, 0.5418], ["Ga", 0.8335, 0.0002, 0.5423], ["Ga", 0.6658, 0.1655, 0.5421], ["Ga", 0.8343, 0.5011, 0.542], ["Ga", 0.0001, 0.8335, 0.5421], ["Ga", 0.0001, 0.3334, 0.5419], ["N", 0.0, 0.5, 0.5283], ["N", 0.1667, 0.8333, 0.5283], ["N", 0.0, 0.0, 0.5283], ["N", 0.1667, 0.3333, 0.5283], ["N", 0.3333, 0.6667, 0.5283], ["N", 0.3333, 0.1667, 0.5283], ["N", 0.5, 0.5, 0.5283], ["N", 0.6667, 0.8333, 0.5283], ["N", 0.5, 0.0, 0.5283], ["N", 0.6667, 0.3333, 0.5283], ["N", 0.8333, 0.6667, 0.5283], ["N", 0.8333, 0.1667, 0.5283], ["Ga", 0.0, 0.5, 0.4866], ["Ga", 0.1667, 0.8333, 0.4866], ["Ga", 0.0, 0.0, 0.4866], ["Ga", 0.1667, 0.3333, 0.4866], ["Ga", 0.3333, 0.6667, 0.4866], ["Ga", 0.3333, 0.1667, 0.4866], ["Ga", 0.5, 0.5, 0.4866], ["Ga", 0.6667, 0.8333, 0.4866], ["Ga", 0.5, 0.0, 0.4866], ["Ga", 0.6667, 0.3333, 0.4866], ["Ga", 0.8333, 0.6667, 0.4866], ["Ga", 0.8333, 0.1667, 0.4866], ["N", 0.1667, 0.6667, 0.473], ["N", 0.3333, 1.0, 0.473], ["N", 0.1667, 0.1667, 0.473], ["N", 0.3333, 0.5, 0.473], ["N", 0.5, 0.8333, 0.473], ["N", 0.5, 0.3333, 0.473], ["N", 0.6667, 0.6667, 0.473], ["N", 0.8333, 1.0, 0.473], ["N", 0.6667, 0.1667, 0.473], ["N", 0.8333, 0.5, 0.473], ["N", 0.0, 0.8333, 0.473], ["N", 1.0, 0.3333, 0.473], ["Ga", 0.1667, 0.6667, 0.4313], ["Ga", 0.3333, 1.0, 0.4313], ["Ga", 0.1667, 0.1667, 0.4313], ["Ga", 0.3333, 0.5, 0.4313], ["Ga", 0.5, 0.8333, 0.4313], ["Ga", 0.5, 0.3333, 0.4313], ["Ga", 0.6667, 0.6667, 0.4313], ["Ga", 0.8333, 1.0, 0.4313], ["Ga", 0.6667, 0.1667, 0.4313], ["Ga", 0.8333, 0.5, 0.4313], ["Ga", 0.0, 0.8333, 0.4313], ["Ga", 1.0, 0.3333, 0.4313], ["N", 0.0, 0.5, 0.4177], ["N", 0.1667, 0.8333, 0.4177], ["N", 0.0, 0.0, 0.4177], ["N", 0.1667, 0.3333, 0.4177], ["N", 0.3333, 0.6667, 0.4177], ["N", 0.3333, 0.1667, 0.4177], ["N", 0.5, 0.5, 0.4177], ["N", 0.6667, 0.8333, 0.4177], ["N", 0.5, 0.0, 0.4177], ["N", 0.6667, 0.3333, 0.4177], ["N", 0.8333, 0.6667, 0.4177], ["N", 0.8333, 0.1667, 0.4177], ["Ga", 0.0, 0.5, 0.3761], ["Ga", 0.1667, 0.8333, 0.3761], ["Ga", 0.0, 0.0, 0.3761], ["Ga", 0.1667, 0.3333, 0.3761], ["Ga", 0.3333, 0.6667, 0.3761], ["Ga", 0.3333, 0.1667, 0.3761], ["Ga", 0.5, 0.5, 0.3761], ["Ga", 0.6667, 0.8333, 0.3761], ["Ga", 0.5, 0.0, 0.3761], ["Ga", 0.6667, 0.3333, 0.3761], ["Ga", 0.8333, 0.6667, 0.3761], ["Ga", 0.8333, 0.1667, 0.3761], ["N", 0.1667, 0.6667, 0.3624], ["N", 0.3333, 1.0, 0.3624], ["N", 0.1667, 0.1667, 0.3624], ["N", 0.3333, 0.5, 0.3624], ["N", 0.5, 0.8333, 0.3624], ["N", 0.5, 0.3333, 0.3624], ["N", 0.6667, 0.6667, 0.3624], ["N", 0.8333, 1.0, 0.3624], ["N", 0.6667, 0.1667, 0.3624], ["N", 0.8333, 0.5, 0.3624], ["N", 0.0, 0.8333, 0.3624], ["N", 1.0, 0.3333, 0.3624], ["H", 0.3333, 1.0, 0.3407], ["H", 0.1667, 0.1667, 0.3407], ["H", 0.3333, 0.5, 0.3407], ["H", 0.5, 0.8333, 0.3407], ["H", 0.6667, 0.6667, 0.3407], ["H", 0.6667, 0.1667, 0.3407], ["H", 0.8333, 0.5, 0.3407], ["H", 0.0, 0.8333, 0.3407], ["H", 1.0, 0.3333, 0.3407], ["Ga", 0.9975, 0.4951, 0.0004], ["Ga", 0.1635, 0.83, 0.9994], ["Ga", 0.0003, 0.0015, 0.0015], ["Ga", 0.1618, 0.3293, 0.0013], ["Ga", 0.3328, 0.6636, 0.0014], ["Ga", 0.3281, 0.164, 0.9992], ["Ga", 0.4953, 0.498, 0.0003], ["Ga", 0.6706, 0.8354, 0.0018], ["Ga", 0.498, 0.9928, 0.999], ["Ga", 0.6704, 0.339, 0.9979], ["Ga", 0.8293, 0.6656, 0.9988], ["Ga", 0.8314, 0.168, 0.0013], ["N", 0.1648, 0.6637, 0.0134], ["N", 0.3329, 0.9979, 0.0125], ["N", 0.167, 0.1651, 0.0149], ["N", 0.3304, 0.4969, 0.0144], ["N", 0.5008, 0.8318, 0.0142], ["N", 0.5002, 0.3313, 0.0123], ["N", 0.6627, 0.6648, 0.0138], ["N", 0.834, 0.0028, 0.0148], ["N", 0.6615, 0.167, 0.0123], ["N", 0.833, 0.5006, 0.0132], ["N", 0.9966, 0.8309, 0.0132], ["N", 0.9972, 0.3312, 0.0149], ["Ga", 0.1662, 0.6663, 0.055], ["Ga", 0.3334, 0.9999, 0.0545], ["Ga", 0.1672, 0.1666, 0.0557], ["Ga", 0.3332, 0.4996, 0.0555], ["Ga", 0.5002, 0.8336, 0.0555], ["Ga", 0.5003, 0.3327, 0.0545], ["Ga", 0.6662, 0.6662, 0.0552], ["Ga", 0.8338, 0.0007, 0.0558], ["Ga", 0.6654, 0.167, 0.0546], ["Ga", 0.8331, 0.5001, 0.0548], ["Ga", 0.9993, 0.8326, 0.0549], ["Ga", 1.0, 0.3333, 0.0558], ["N", 0.0, 0.5, 0.0689], ["N", 0.1667, 0.8333, 0.0689], ["N", 0.0, 0.0, 0.0689], ["N", 0.1667, 0.3333, 0.0689], ["N", 0.3333, 0.6667, 0.0689], ["N", 0.3333, 0.1667, 0.0689], ["N", 0.5, 0.5, 0.0689], ["N", 0.6667, 0.8333, 0.0689], ["N", 0.5, 0.0, 0.0689], ["N", 0.6667, 0.3333, 0.0689], ["N", 0.8333, 0.6667, 0.0689], ["N", 0.8333, 0.1667, 0.0689], ["Ga", 0.0, 0.5, 0.1106], ["Ga", 0.1667, 0.8333, 0.1106], ["Ga", 0.0, 0.0, 0.1106], ["Ga", 0.1667, 0.3333, 0.1106], ["Ga", 0.3333, 0.6667, 0.1106], ["Ga", 0.3333, 0.1667, 0.1106], ["Ga", 0.5, 0.5, 0.1106], ["Ga", 0.6667, 0.8333, 0.1106], ["Ga", 0.5, 0.0, 0.1106], ["Ga", 0.6667, 0.3333, 0.1106], ["Ga", 0.8333, 0.6667, 0.1106], ["Ga", 0.8333, 0.1667, 0.1106], ["N", 0.1667, 0.6667, 0.1242], ["N", 0.3333, 1.0, 0.1242], ["N", 0.1667, 0.1667, 0.1242], ["N", 0.3333, 0.5, 0.1242], ["N", 0.5, 0.8333, 0.1242], ["N", 0.5, 0.3333, 0.1242], ["N", 0.6667, 0.6667, 0.1242], ["N", 0.8333, 1.0, 0.1242], ["N", 0.6667, 0.1667, 0.1242], ["N", 0.8333, 0.5, 0.1242], ["N", 0.0, 0.8333, 0.1242], ["N", 1.0, 0.3333, 0.1242], ["Ga", 0.1667, 0.6667, 0.1658], ["Ga", 0.3333, 1.0, 0.1658], ["Ga", 0.1667, 0.1667, 0.1658], ["Ga", 0.3333, 0.5, 0.1658], ["Ga", 0.5, 0.8333, 0.1658], ["Ga", 0.5, 0.3333, 0.1658], ["Ga", 0.6667, 0.6667, 0.1658], ["Ga", 0.8333, 1.0, 0.1658], ["Ga", 0.6667, 0.1667, 0.1658], ["Ga", 0.8333, 0.5, 0.1658], ["Ga", 0.0, 0.8333, 0.1658], ["Ga", 1.0, 0.3333, 0.1658], ["N", 0.0, 0.5, 0.1795], ["N", 0.1667, 0.8333, 0.1795], ["N", 0.0, 0.0, 0.1795], ["N", 0.1667, 0.3333, 0.1795], ["N", 0.3333, 0.6667, 0.1795], ["N", 0.3333, 0.1667, 0.1795], ["N", 0.5, 0.5, 0.1795], ["N", 0.6667, 0.8333, 0.1795], ["N", 0.5, 0.0, 0.1795], ["N", 0.6667, 0.3333, 0.1795], ["N", 0.8333, 0.6667, 0.1795], ["N", 0.8333, 0.1667, 0.1795], ["Ga", 0.0, 0.5, 0.2211], ["Ga", 0.1667, 0.8333, 0.2211], ["Ga", 0.0, 0.0, 0.2211], ["Ga", 0.1667, 0.3333, 0.2211], ["Ga", 0.3333, 0.6667, 0.2211], ["Ga", 0.3333, 0.1667, 0.2211], ["Ga", 0.5, 0.5, 0.2211], ["Ga", 0.6667, 0.8333, 0.2211], ["Ga", 0.5, 0.0, 0.2211], ["Ga", 0.6667, 0.3333, 0.2211], ["Ga", 0.8333, 0.6667, 0.2211], ["Ga", 0.8333, 0.1667, 0.2211], ["N", 0.1667, 0.6667, 0.2347], ["N", 0.3333, 1.0, 0.2347], ["N", 0.1667, 0.1667, 0.2347], ["N", 0.3333, 0.5, 0.2347], ["N", 0.5, 0.8333, 0.2347], ["N", 0.5, 0.3333, 0.2347], ["N", 0.6667, 0.6667, 0.2347], ["N", 0.8333, 1.0, 0.2347], ["N", 0.6667, 0.1667, 0.2347], ["N", 0.8333, 0.5, 0.2347], ["N", 0.0, 0.8333, 0.2347], ["N", 1.0, 0.3333, 0.2347], ["H", 0.3333, 1.0, 0.2564], ["H", 0.1667, 0.1667, 0.2564], ["H", 0.3333, 0.5, 0.2564], ["H", 0.5, 0.8333, 0.2564], ["H", 0.6667, 0.6667, 0.2564], ["H", 0.6667, 0.1667, 0.2564], ["H", 0.8333, 0.5, 0.2564], ["H", 0.0, 0.8333, 0.2564], ["H", 1.0, 0.3333, 0.2564], ["Hf", 0.2963, 0.3359, 0.9364], ["Hf", 0.7402, 0.7882, 0.8888], ["O", 0.5685, 0.8724, 0.7459], ["O", 0.7889, 0.1806, 0.7007], ["O", 0.4089, 0.75, 0.7989], ["O", 0.3147, 0.2737, 0.6873], ["O", 0.7498, 0.3188, 0.7982], ["O", 0.9566, 0.6283, 0.7452], ["O", 0.6779, 0.9362, 0.9099], ["O", 0.768, 0.6194, 0.9002], ["Hf", 0.3041, 0.8673, 0.8744], ["Hf", 0.5115, 0.8059, 0.9391], ["O", 0.6931, 0.3653, 0.6936], ["O", 0.8543, 0.7559, 0.8549], ["O", 0.2342, 0.7386, 0.6824], ["O", 0.4708, 0.0945, 0.6916], ["O", 0.4762, 0.3376, 0.9137], ["O", 0.3478, 0.6729, 0.9623], ["O", 0.895, 0.8752, 0.6931], ["Hf", 0.3217, 0.9423, 0.6656], ["O", 0.055, 0.4456, 0.6922], ["Hf", 0.6498, 0.529, 0.8408], ["O", 0.994, 0.0102, 0.9626], ["O", 0.1513, 0.245, 0.7345], ["O", 0.3818, 0.2139, 0.7921], ["O", 0.6013, 0.5504, 0.6903], ["Hf", 0.9231, 0.449, 0.772], ["O", 0.6678, 0.8216, 0.6358], ["O", 0.6951, 0.7942, 0.8081], ["Sm", 0.4994, 0.1538, 0.9366], ["Hf", 0.8575, 0.3279, 0.9317], ["O", 0.8422, 0.6835, 0.6362], ["O", 0.6813, 0.3399, 0.634], ["O", 0.1818, 0.1704, 0.8437], ["O", 0.6878, 0.8639, 0.9624], ["O", 0.1263, 0.7146, 0.8528], ["Hf", 0.8046, 0.1726, 0.8023], ["O", 0.7868, 0.6436, 0.9611], ["O", 0.3654, 0.7599, 0.9059], ["O", 0.5641, 0.6613, 0.858], ["Hf", 0.8547, 0.0287, 0.9388], ["O", 0.2824, 0.9188, 0.7937], ["O", 0.4557, 0.9714, 0.6364], ["O", 0.0287, 0.621, 0.7961], ["O", 0.7518, 0.3843, 0.7454], ["Sm", 0.1968, 0.6092, 0.8206], ["O", 0.9404, 0.6372, 0.6918], ["O", 0.3137, 0.1586, 0.9594], ["Hf", 0.3806, 0.5956, 0.8814], ["O", 0.2445, 0.7746, 0.7466], ["O", 0.0383, 0.3761, 0.8072], ["O", 0.6281, 0.8279, 0.6906], ["Hf", 0.2046, 0.5405, 0.6595], ["O", 0.9571, 0.4978, 0.9051], ["O", 0.2, 0.1818, 0.9059], ["O", 0.2222, 0.4566, 0.854], ["O", 0.9099, 0.9188, 0.9106], ["Sm", 0.8507, 0.3567, 0.6618], ["Hf", 0.442, 0.9038, 0.7698], ["Hf", 0.0654, 0.2722, 0.8391], ["O", 0.2739, 0.4744, 0.913], ["O", 0.5626, 0.6637, 0.915], ["Hf", 0.0977, 0.8, 0.7723], ["O", 0.369, 0.7338, 0.8535], ["O", 0.9886, 0.4722, 0.9614], ["O", 0.8634, 0.2182, 0.8487], ["Hf", 0.7448, 0.5434, 0.7203], ["O", 0.1515, 0.8431, 0.6372], ["O", 0.5098, 0.5043, 0.6355], ["Sm", 0.8087, 0.0063, 0.6649], ["O", 0.1627, 0.9899, 0.682], ["O", 0.181, 0.3527, 0.6378], ["O", 0.6856, 0.3556, 0.9558], ["O", 0.5315, 0.1142, 0.7564], ["O", 0.8714, 0.2321, 0.762], ["O", 0.5, 0.9694, 0.9589], ["Hf", 0.3416, 0.2005, 0.8771], ["Hf", 0.6434, 0.5216, 0.9346], ["O", 0.5416, 0.9819, 0.8615], ["Hf", 0.6287, 0.1922, 0.7182], ["Hf", 0.102, 0.6309, 0.7164], ["Hf", 0.7172, 0.8502, 0.7282], ["O", 0.0388, 0.5133, 0.6354], ["O", 0.7639, 0.9393, 0.857], ["Hf", 0.9796, 0.7987, 0.6637], ["O", 0.3482, 0.0406, 0.9018], ["O", 0.1559, 0.3154, 0.9632], ["Hf", 0.5746, 0.3182, 0.7771], ["O", 0.3554, 0.5585, 0.687], ["O", 0.0276, 0.1678, 0.6854], ["Sm", 0.1542, 0.647, 0.9347], ["O", 0.6828, 0.2156, 0.9061], ["O", 0.9051, 0.1923, 0.9102], ["O", 0.7994, 0.4912, 0.8512], ["O", 0.3296, 0.1618, 0.6364], ["Hf", 0.8746, 0.899, 0.8243], ["O", 0.9431, 0.099, 0.8117], ["O", 0.3154, 0.0318, 0.8499], ["O", 0.4813, 0.3673, 0.8561], ["Hf", 0.5368, 0.6608, 0.6626], ["Hf", 0.068, 0.0388, 0.7161], ["Sm", 0.5226, 0.3399, 0.6628], ["Hf", 0.7287, 0.0977, 0.8799], ["Hf", 0.9413, 0.6297, 0.8764], ["O", 0.5375, 0.3911, 0.7403], ["Hf", 0.5573, 0.8384, 0.8306], ["O", 0.1213, 0.7899, 0.9018], ["O", 0.3699, 0.6631, 0.6357], ["O", 0.6157, 0.005, 0.8029], ["Sm", 0.3686, 0.4217, 0.7217], ["O", 0.8907, 0.0357, 0.7327], ["O", 0.6292, 0.4858, 0.801], ["Hf", 0.172, 0.1805, 0.6564], ["O", 0.8234, 0.1715, 0.962], ["O", 0.0735, 0.4673, 0.7439], ["O", 0.155, 0.8185, 0.9607], ["O", 0.4763, 0.4761, 0.9609], ["Hf", 0.9828, 0.2612, 0.7249], ["O", 0.9995, 0.0022, 0.6379], ["O", 0.041, 0.9041, 0.8035], ["O", 0.8332, 0.177, 0.636], ["Hf", 0.241, 0.0617, 0.814], ["O", 0.7265, 0.6884, 0.7412], ["O", 0.0985, 0.9356, 0.7451], ["Sm", 0.1244, 0.9629, 0.9301]]}, "definitions": "The barrier for holes is the channel's valence edge less the insulator's, and that for electrons is the insulator's conduction edge less the channel's. By our own rule, the glass's valence edge passes over one filled level for every 20 anions, which in oxides usually puts it 0.2 to 0.7 eV under the highest, and with nitrogen can put it further. Its conduction edge passes over up to as many empty levels that are spread over fewer than ten atoms.", "run_times": ["r²SCAN and HSE06 on the channel's crystal in our DFT code (4 atoms): 11 s on 16 vCPUs (Intel Xeon).", "melt, quench and vibrations of the glass with PET-MAD, 6 runs (87 atoms): 969 to 1,688 s each on 4 vCPUs (AMD EPYC, Intel Xeon).", "r²SCAN relaxation of the glass in our DFT code, 6 runs (87 atoms): 124 to 703 s each on 16 vCPUs (AMD EPYC, Intel Xeon).", "levels of the glass in our DFT code, once with HSE06 and twice with dielectric-dependent PBE0, 6 runs (87 atoms): 295 to 538 s each on 16 vCPUs (AMD EPYC, Intel Xeon).", "melt and quench of the insulator on the channel with PET-MAD, 10 runs (293 atoms): 997 to 1,511 s each on 16 vCPUs (AMD EPYC, Intel Xeon).", "r²SCAN relaxation of the stack in our DFT code, 10 runs (383 atoms): 609 to 1,025 s each on 16 vCPUs (AMD EPYC, Intel Xeon)."]}